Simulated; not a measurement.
{"formula": "HgGa2Te4", "space_group": "I-4", "property": "orbital make-up of the electronic states", "method": {"name": "r²SCAN+rVV10, with Löwdin's projections of the states", "program": "our DFT code", "known_error": "In our tests on 61 crystals, our DFT code and VASP agreed within 0.05 eV on a centre and 1 point on a share nine times in ten, but another choice of orbitals often changes a share by 10 to 60% of itself, and typically moves a centre by 0.1 eV, or by 0.3 for an early metal's d and 0.7 for a metal's p."}, "notes": ["Our DFT code projects the states on free atoms' orbitals, made orthogonal by Löwdin's method, and our own script averages over energy, so counts and shares are approximate.", "A shell's centre is the mean energy of the middle 80% of its filled states, over all its element's atoms, and its marks are the means around their 10% and 90% points. Its count includes its share of the bonds, so a formally empty shell has one too.", "Energies are from the valence-band top, and states are counted down to −17 eV. A shell may have gaps between its marks, so its centre is a mean and needn't be a level. Weight in a distant band can pull a mark far out, and the centre too.", "The shares of the highest filled and the lowest empty state are means over any states that are degenerate with them. Those within 0.3 eV can differ, since a flatter band nearby can outweigh that state.", "The rest of the states lies in shells that aren't named, such as most elements' outer s, or in no orbital, as between the atoms. Most metals' empty p shells aren't projected on, so their neighbours' counts and shares take in part of that weight.", "These states are calculated without spin–orbit coupling, which would split Hg 5d and Te 5p.", "The remaining notes are on the crystal's structure and ground state.", "Without spin–orbit coupling, a narrow gap in r²SCAN+rVV10 of a compound of Sb, Te, Hg or Tl can be too wide as well as too narrow.", "With spin–orbit coupling a gap in r²SCAN+rVV10 is usually too narrow, so it needn't be nearer the real one than the gap without."], "values": {"filled_shells": {"Hg 5d": {"electrons_per_atom": 10.0, "centre_eV": -6.9, "lower_mark_eV": -7.1, "upper_mark_eV": -6.2}, "Ga 4s": {"electrons_per_atom": 1.2, "centre_eV": -7.01, "lower_mark_eV": -11.8, "upper_mark_eV": -4.1}, "Ga 4p": {"electrons_per_atom": 1.9, "centre_eV": null, "lower_mark_eV": null, "upper_mark_eV": -1.4}, "Te 5s": {"electrons_per_atom": 1.7, "centre_eV": -10.93, "lower_mark_eV": -12.0, "upper_mark_eV": -6.1}, "Te 5p": {"electrons_per_atom": 4.4, "centre_eV": -2.37, "lower_mark_eV": -5.7, "upper_mark_eV": -0.6}}, "shares_within_0.3_eV_of_the_valence_band_top_percent": {"Te 5p": 89, "Ga 4p": 4, "Hg 5d": 2, "Te 5s": 2, "the rest": 3}, "shares_within_0.3_eV_of_the_conduction_band_bottom_percent": {"Te 5p": 39, "Ga 4s": 17, "Te 5s": 7, "Ga 4p": 6, "the rest": 32}, "shares_of_the_highest_filled_state_percent": {"Te 5p": 92, "Hg 5d": 2, "Ga 4p": 2, "Te 5s": 1, "the rest": 3}, "shares_of_the_lowest_empty_state_percent": {"Te 5p": 32, "Ga 4s": 20, "Te 5s": 15, "the rest": 33}}, "structure": {"cell": {"a": 6.147, "c": 11.787}, "sites": [["Hg", "2a", 0, 0, 0], ["Ga", "2b", 0, 0, 0.5], ["Ga", "2c", 0, 0.5, 0.25], ["Te", "8g", 0.2223, 0.2491, 0.6392]], "relaxed_in": "r²SCAN+rVV10", "starting_structure": "a calculated one from the Materials Project"}, "ground_state": {"method": "r²SCAN+rVV10", "program": "our DFT code", "energy_above_hull_meV_per_atom": 0, "magnetic_order": "none"}, "notes_on_the_results": {"notes": ["Part of Ga 4p lies far down, among the s bands, which pull its lower mark down to −11.2 eV, and can pull its centre too, which comes out at −4.70 eV, so neither is given as a value."]}, "run_times": {"this_property": ["Our DFT code, r²SCAN+rVV10 single point with density of states (7 atoms, 5×5×5 k-mesh, 10×10×10 k-mesh for the density of states): 22 s on 16 vCPUs (AMD EPYC)."]}}